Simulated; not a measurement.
{"formula": "LaCrSeO6", "space_group": "P-31c", "property": "altermagnetism and spin splitting", "method": {"name": "r²SCAN+U (U = 1 eV on Cr)", "program": "dft", "known_error": "Its classing of a given order agreed with a second analysis for all 137 antiferromagnets in our tests, so it is as sure as the calculated order and structure."}, "notes": ["These values belong to the calculated collinear order, which may well not be the real one, and another order would have others.", "The remaining notes are on the crystal's structure and ground state.", "In our tests on oxides, the gap in r²SCAN with a U missed measured ones by 0.5 eV on average, and was about as often too wide as too narrow.", "r²SCAN+U can choose the wrong magnetic order, or give one to a crystal that really has none."], "values": {"is_altermagnet": false, "largest_spin_moment_within_a_sphere_μB": 2.37}, "structure": {"cell": {"a": 5.02, "c": 10.336}, "sites": [["La", "2b", 0, 0, 0], ["Cr", "2c", "1/3", "2/3", 0.25], ["Se", "2d", "2/3", "1/3", 0.25], ["O", "12i", 0.0246, 0.3871, 0.6498]], "relaxed_in": "r²SCAN+U (U = 1 eV on Cr)", "starting_structure": "a calculated one from the Open Quantum Materials Database"}, "ground_state": {"method": "r²SCAN+U", "program": "dft", "energy_above_hull_meV_per_atom": 52, "magnetic_order": "antiferromagnetic"}, "notes_on_the_results": {"notes": ["In the calculated order, spins are opposed in 2/3 of the Cr–Cr pairs at 5.02 Å and in half at 5.92 Å. The real crystal's pattern can be another.", "It isn't an altermagnet, since a translation takes one spin's atoms to the other's, which makes the two spins' bands the same at every k-point. None of the orders that were searched is one."]}}